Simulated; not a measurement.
{"formula": "Y8SiTe3Se3", "space_group": "R-3m", "property": "optical response and colour of a metal", "method": {"name": "r²SCAN+rVV10", "program": "dft", "known_error": "In our tests on 21 metals, its reflectance near 633 nm missed the measured one by 4 percentage points in the median, but by 19 to 28 in copper, TiN and AuAl₂, and in an earlier test by 38 in VN."}, "notes": ["The spectrum is that of independent particles, without local fields or spin–orbit coupling. The free electrons' damping isn't calculated, but taken as 0.1 eV. The transitions between bands are smeared by 0.1 eV, and their lifetimes, which would smooth peaks and dips, are left out.", "A reflectance is a flat surface's at normal incidence, and the colour is that of its mirror reflection in daylight. They and ε are means over polarisations. The film is free-standing and has that mean ε, and the sunlight is AM1.5G. The sphere is far smaller than the wavelength, and a value for a range is a mean over photon energy.", "The lowest plasmon is taken as the first energy at which ε₁ rises through zero with an ε₂ under 2, or under 5 if that zero is sharp. The strongest peak of energy loss can lie far higher. Over 8 eV ε₁ often grazes zero, so the plasmon can be many eV wide, and another zero could have counted. Its energy hasn't been tested against measurement."], "values": {"unscreened_plasma_energy_of_free_electrons_eV": 2.37, "least_unscreened_plasma_energy_over_polarisations_eV": 1.81, "polarisation_of_plasmon_and_onset": "across c", "lowest_plasmon_eV": 15.66, "interband_onset_eV": null, "reflectance_percent": {"450 nm": 26, "550 nm": 32, "633 nm": 40, "650 nm": 40}, "permittivity_at_633_nm": {"ε1": -0.83, "ε2": 8.0}, "interband_ε2": {"0.5 eV": 49, "0.75 eV": 25, "1 eV": 18, "1.25 eV": 14, "1.5 eV": 12, "2 eV": 7.5, "3 eV": 5.6, "5 eV": 6.4}, "plasmonic_quality_−ε1/ε2_at_633_nm": 0.1, "colour_CIELAB": {"L*": 64, "a*": 5, "b*": 10, "C*": 11}, "sunlight_absorbed_by_an_opaque_piece_percent": 53, "daylight_through_a_10_nm_film_percent": 54, "width_of_hyperbolic_range_eV": 0.0, "absorption_of_a_small_sphere_in_water_um2_per_um3": {"400 to 700 nm": 25, "700 to 1350 nm": 12}, "mean_interband_ε2_from_800_to_2500_nm": 21}, "structure": {"cell": {"a": 8.28, "c": 20.872}, "sites": [["Y", "6c", 0, 0, 0.2609], ["Y", "18h", 0.1638, 0.8362, 0.0738], ["Si", "3a", 0, 0, 0], ["Te", "9d", 0.5, 0, 0.5], ["Se", "9e", 0.5, 0, 0]], "relaxed_in": "r²SCAN+rVV10", "starting_structure": "a calculated one from the Alexandria database"}, "ground_state": {"method": "r²SCAN+rVV10", "program": "dft", "energy_above_hull_meV_per_atom": 63, "magnetic_order": "none"}, "notes_on_the_results": {"notes": ["The free electrons' plasma energy is 2.37 eV (2.6 across c and 1.8 along c). The plasmon is given for light polarised across c, where the crystal conducts best. That polarisation's ε₁ first rises through zero at 2.01 eV, but with an ε₂ of 5.9 that is too damped to count as a plasmon. The lowest zero that is sharp, or has little loss, is the plasmon at 15.66 eV.", "Up to 8 eV, the mean ε₂ of the transitions between bands has a local peak of 7.4 at 4.4 eV. For light polarised across c, the ε₂ of the transitions between bands is already over 1 at 0.3 eV, the lowest energy that is looked at, so no onset is given. A clear window, in which it stays under 1 just above the plasmon, is looked for only where the plasmon lies under 5 eV.", "At 633 nm, by axis, ε is −0.24 + 6.1i across c and −2.0 + 12i along c. Depending on the polarisation, it reflects 35% across c and 49% along c, a contrast of 14 points.", "Between 0.5 and 5 eV, a small sphere of it in water absorbs with its most prominent peak at 3.36 eV, where its cross-section for each volume is 28 μm² per μm³ and ε is 2.3 + 5.6i for the polarisation that absorbs most. By 5 eV that cross-section has risen further, to 44. The sphere's plasmon needs ε₁ near −3.5 and a small ε₂.", "From 0.64 eV to 1.50 eV, ε₁ is negative for one polarisation and positive for another, and that is the widest of several such stretches. But to count as hyperbolic it has to be larger in size than ε₂ in both, and no such range is 0.05 eV wide. Within that stretch it comes nearest at 1.20 eV, where ε is −12 + 13i across c and 11 + 17i along c."]}, "run_times": {"this_property": ["r²SCAN+rVV10 single point with independent-particle optics (15 atoms, 196 k-points, 248 bands, k·p interpolation between the k-points): 35 s on 16 vCPUs (AMD EPYC)."]}}